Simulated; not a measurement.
{"formula": "YAlTeO6", "space_group": "P-31c", "property": "dielectric response", "method": {"name": "r²SCAN perturbation theory, at 0 K", "program": "dft", "known_error": "In our tests against measurements, in r²SCAN, electronic permittivities of main-group and closed-shell compounds were typically 4% too high (65 crystals), and static ones under 20 were 4% off (85, mostly measured at room temperature)."}, "notes": ["The indices and the reflectance, at normal incidence, hold well below the gap and above the vibrations, and the polarisability is by Clausius and Mossotti's relation. A single permittivity is a mean over directions, and the single index and the reflectance follow from the mean electronic permittivity. The principal indices are listed lowest first, and the birefringence is their spread.", "Tensors have x along a and y in the plane of a and b, and a Born tensor is that of the atom at its site's listed position, with a row for each direction of the field.", "The listed frequencies are harmonic, at Γ and transverse, with each degenerate set given once. Stability away from Γ wasn't calculated.", "The values leave out spin–orbit coupling.", "The remaining notes are on the crystal's structure and ground state.", "The gap in r²SCAN is typically 20 to 30% too narrow, by our tests."], "structure": {"cell": {"a": 5.017, "c": 9.79}, "sites": [["Y", "2b", 0, 0, 0], ["Al", "2c", "1/3", "2/3", 0.25], ["Te", "2d", "2/3", "1/3", 0.25], ["O", "12i", 0.002, 0.3666, 0.1421]], "relaxed_in": "r²SCAN", "starting_structure": "a calculated one from the Alexandria database"}, "values": {"static_permittivity": 11.7, "electronic_permittivity": 3.48, "ionic_permittivity": 8.17, "refractive_index": 1.87, "principal_refractive_indices": [1.83, 1.883, 1.883], "birefringence": 0.053, "reflectance_below_the_gap": 0.091, "electronic_polarisability_Å3_per_formula_unit": 11.5, "static_permittivity_tensor": [[12.0, 0, 0], [0, 12.0, 0], [0, 0, 11.0]], "electronic_permittivity_tensor": [[3.55, 0, 0], [0, 3.55, 0], [0, 0, 3.35]], "born_charges_e": [{"site": "Y", "mean": 4.16, "tensor": [[3.91, -0.37, 0], [0.37, 3.91, 0], [0, 0, 4.65]]}, {"site": "Al", "mean": 2.93, "tensor": [[3.31, 0, 0], [0, 3.31, 0], [0, 0, 2.16]]}, {"site": "Te", "mean": 4.96, "tensor": [[5.17, 0, 0], [0, 5.17, 0], [0, 0, 4.53]]}, {"site": "O", "mean": -2.01, "tensor": [[-2.22, 0.01, 0.46], [0.05, -1.91, -0.47], [0.51, -0.5, -1.89]]}], "infrared_active_frequencies_cm-1": [142, 172, 185, 240, 240, 341, 347, 427, 468, 535, 544, 602, 650, 698], "permittivity_that_each_adds": [0.16, 2.46, 1.58, 0.09, 0.04, 0.68, 0.22, 0.48, 0.32, 1.28, 0.39, 0.06, 0.3, 0.11], "other_optical_frequencies_cm-1": [109, 152, 243, 244, 277, 358, 363, 370, 395, 447, 468, 548, 579, 619, 620, 625, 709, 739, 739, 790], "highest_polar_longitudinal_frequency_cm-1": 792}, "ground_state": {"method": "r²SCAN", "program": "dft", "energy_above_hull_meV_per_atom": 0, "magnetic_order": "none"}, "notes_on_the_results": {"notes": ["Of the 8.17 that the ions add to the mean permittivity, 2.46 comes from the vibration at 172 cm⁻¹ (kinetic energy 72% Y, 14% O and 13% Te), 1.58 from that at 185 cm⁻¹ (59% Y and 35% O) and 1.28 from that at 535 cm⁻¹ (78% O and 16% Al). The lowest vibration that adds 0.1 or more is at 142 cm⁻¹ (98% Y), and adds 0.16. The polar vibrations' mean frequency, weighted by what each adds and taken over inverse squares, is 227 cm⁻¹.", "The lowest optical vibration's kinetic energy is 53% Te, 36% O and 10% Al, and the highest one's 75% O, 14% Te and 12% Al.", "The structure's symmetry forbids piezoelectricity."]}, "run_times": {"this_property": ["r²SCAN DFPT Γ-point phonons, permittivity and Born charges with their ground state (18 atoms, 48 k-points, further k-points of its own for the field's response): 51 s on 4 vCPUs (AMD EPYC 9R45)."]}}